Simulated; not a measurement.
{"formula": "Zr3Ti2Bi3", "space_group": "P6_3/mcm", "property": "magnetic ground state among collinear orders", "method": {"name": "r²SCAN", "program": "dft", "known_error": "On metals with no moment on V to Ni or in an f shell in our tests, it told rightly whether a magnet has a net moment or is an antiferromagnet in 4 of 7, gave moments to 7 of 18 that have no magnetic order, and made weak magnets' moments several times too large. Its competing phases and elements may have used any of our builds. Put on one zero, their energies agreed within 0.13 meV per atom in nine of ten, but about one magnetic run in fifty ended in another state."}, "notes": ["The moments are spins alone, and a site's is that within a sphere whose radius is about 0.4 of its atom's shortest bond.", "The values with spin–orbit coupling rest on a further run, with no atom moved and the spins started along c. All the others leave it out.", "The polarisation is averaged over about 0.1 eV."], "caution": "Some of these results are doubtful; see the notes after them.", "structure": {"cell": {"a": 8.469, "c": 5.699}, "sites": [["Zr", "6g", 0.2364, 0, 0.25], ["Ti", "4d", "1/3", "2/3", 0], ["Bi", "6g", 0.6016, 0, 0.25]], "relaxed_in": "r²SCAN", "starting_structure": "a calculated one from the Alexandria database"}, "values": {"magnetic_order": "ferromagnetic", "kind_of_order_is_decided_in_this_method": false, "net_moment_μB_per_formula_unit": 1.38, "magnetisation_T": 0.091, "site_moments_μB": {"Zr": 0.24, "Ti": 0.08}, "spin_polarisation_at_fermi_level_percent": 35, "with_spin_orbit": {"sizes_of_spin_moments_μB": {"Zr": 0.23}, "net_spin_moment_μB_per_formula_unit": 1.17}, "without_it_on_the_same_k_points": {"sizes_of_spin_moments_μB": {"Zr": 0.23}, "net_spin_moment_μB_per_formula_unit": 1.17}, "list_of_orders": [{"order": "parallel spins", "energy_meV_per_magnetic_atom": 0}, {"order": "spins opposed in 2/3 of the Zr–Zr pairs at 5.30 Å", "energy_meV_per_magnetic_atom": 3.8}, {"order": "no moments", "energy_meV_per_magnetic_atom": 10.5}]}, "ground_state": {"method": "r²SCAN", "program": "dft", "energy_above_hull_meV_per_atom": 74}, "notes_on_the_results": {"notes": ["By their coarse meshes of k-points, the list's energies can be several meV off.", "The magnetic order is undecided, since the lowest states are too close to rank with confidence. One of them has opposed spins and no net moment, and the values are for another. DFT often gives a metal weak moments that the real one lacks, so this one's may not be real.", "This is the lowest state found from 13 collinear starts. The list's distances and energies, per Zr, are from rougher runs with fewer k-points, on the structure relaxed from parallel spins. With the full k-points, and relaxed only where that promised a gain, the best other state lies 1.7 meV per Zr higher."]}}